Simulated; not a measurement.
{"formula": "Ga2V3O8", "space_group": "C2/c", "property": "phonon spectrum", "method": {"name": "harmonic phonons by finite displacements in r²SCAN+U", "program": "The DFT code for the forces and phonopy 4.13 for the interpolation, with our own scripts for the force constants and sums", "known_error": "In our tests of r²SCAN on magnetic insulators, mostly with a U, the highest optical frequency at Γ, without any longitudinal shift, was typically 1% from the measured one and at worst 35% (17 crystals), and the entropy, which lacks the spins' part, up to 22% too low (4)."}, "notes": ["The force constants are from frozen waves at 6 distinct wavevectors, on a superlattice that is at least 11 Å across.", "The LO–TO splitting is from Born charges and ε∞ found by perturbation theory with PBEsol+U, on the crystal as relaxed in PBEsol+U, with a U of 2.4 eV on V, so the longitudinal modes and the highest frequency are less sure than the rest.", "The optical frequencies at Γ are without the shift of the longitudinal modes.", "The sums over the modes are given whether or not the crystal survives to each temperature, and leave out anharmonicity, thermal expansion and the spins' part.", "The forces are those of its calculated ferrimagnetic order at 0 K.", "An instability between the calculated wavevectors could be missed, as could a weak one to a uniform strain.", "The Debye temperature is that of a Debye spectrum with the same mean frequency, and can lie far from the usual one, which rests on the sound waves.", "The dispersion's lines are in the reciprocal axes of the conventional cell, and run from Γ up to the wave that doubles the primitive cell. A point with * is interpolated, which is least sure for the lowest branches, and can make a real mode imaginary. At ζ = 0 the longitudinal modes have their shift for that direction.", "Wavevectors q are in the reciprocal axes of the conventional cell. After ≡ comes the shortest equivalent one.", "The remaining notes are on the crystal's structure and ground state.", "In our tests on oxides, the gap in r²SCAN with a U missed measured ones by 0.5 eV on average, and was about as often too wide as too narrow.", "r²SCAN+U can choose the wrong magnetic order, or give one to a crystal that really has none.", "With a U, an order of the d orbitals can distort a crystal far more than it really does."], "caution": "Some of these results are doubtful; see the notes after them.", "structure": {"cell": {"a": 5.902, "b": 11.497, "c": 8.255, "beta": 90.3}, "sites": [["Ga", "8f", 0.2472, 0.129, 0.3867], ["V", "4c", 0.25, 0.25, 0], ["V", "4e", 0, 0.3897, 0.25], ["V", "4e", 0, 0.8833, 0.25], ["O", "8f", 0.002, 0.3659, 0.4753], ["O", "8f", 0.0062, 0.1333, 0.9864], ["O", "8f", 0.24, 0.4974, 0.2397], ["O", "8f", 0.2488, 0.2582, 0.2464]], "relaxed_in": "r²SCAN+U (U = 1 eV on V)", "starting_structure": "a calculated one from the Alexandria database"}, "values": {"has_imaginary_modes": false, "highest_frequency_cm-1": 779, "optical_frequencies_at_gamma_cm-1": [109, 132, 138, 146, 149, 159, 171, 171, 175, 178, 180, 187, 189, 207, 213, 223, 230, 232, 239, 260, 265, 270, 279, 282, 296, 307, 323, 324, 336, 337, 349, 350, 368, 372, 392, 394, 401, 405, 408, 421, 428, 428, 432, 445, 447, 450, 457, 460, 462, 471, 472, 480, 488, 507, 521, 538, 545, 550, 569, 598, 602, 602, 630, 637, 642, 649, 660, 669, 681, 686, 715, 719, 732, 739, 754], "highest_longitudinal_frequency_at_gamma_cm-1": 771, "frequencies_at_zone_boundary_cm-1": {"q = (0, 0, 1/2)": [71, 71, 81, 81, 132, 132, 150, 150, 156, 156, 159, 159, 176, 176, 190, 190, 198, 198, 224, 224, 228, 228, 258, 258, 300, 300, 307, 307, 317, 317, 328, 328, 341, 341, 371, 371, 393, 393, 397, 397, 410, 410, 416, 416, 420, 420, 431, 431, 454, 454, 464, 464, 484, 484, 496, 496, 530, 530, 544, 544, 560, 560, 602, 602, 628, 628, 641, 641, 661, 661, 680, 680, 713, 713, 736, 736, 763, 763], "q = (1, 0, 0) ≡ (0, 1, 0)": [73, 82, 108, 130, 132, 143, 144, 151, 159, 164, 167, 175, 194, 198, 202, 203, 214, 218, 220, 224, 234, 253, 260, 268, 276, 284, 286, 294, 303, 314, 323, 328, 332, 339, 342, 373, 378, 379, 390, 390, 397, 405, 405, 414, 425, 438, 445, 448, 449, 449, 461, 467, 470, 477, 482, 486, 491, 523, 548, 562, 581, 592, 603, 613, 615, 619, 641, 643, 660, 670, 675, 679, 681, 723, 739, 752, 757, 779], "q = (1, 0, 1/2) ≡ (0, 1, 1/2)": [92, 92, 96, 96, 143, 143, 146, 146, 163, 163, 170, 170, 192, 192, 205, 205, 212, 212, 226, 226, 251, 251, 257, 257, 277, 277, 298, 298, 310, 310, 316, 316, 333, 333, 356, 356, 386, 386, 388, 388, 408, 408, 418, 418, 420, 420, 436, 436, 451, 451, 456, 456, 478, 478, 484, 484, 524, 524, 545, 545, 580, 580, 613, 613, 625, 625, 638, 638, 657, 657, 670, 670, 719, 719, 739, 739, 774, 774], "q = (1/2, 1/2, 0)": [102, 104, 119, 125, 143, 146, 149, 151, 155, 160, 163, 166, 184, 189, 199, 202, 222, 225, 228, 234, 250, 253, 263, 267, 268, 273, 283, 287, 313, 321, 326, 329, 343, 350, 358, 360, 371, 375, 384, 392, 404, 406, 412, 422, 430, 431, 437, 437, 448, 457, 464, 465, 470, 478, 479, 488, 512, 538, 557, 568, 586, 597, 602, 608, 610, 612, 627, 646, 654, 660, 686, 686, 714, 714, 728, 733, 751, 754], "q = (1/2, 1/2, 1/2)": [115, 116, 119, 122, 126, 131, 134, 143, 146, 157, 166, 174, 186, 192, 193, 202, 209, 231, 234, 239, 251, 255, 256, 267, 270, 278, 284, 307, 315, 315, 317, 338, 341, 356, 357, 368, 369, 384, 388, 393, 397, 408, 411, 416, 423, 426, 426, 435, 441, 453, 461, 466, 473, 478, 487, 490, 515, 536, 548, 570, 585, 587, 597, 610, 611, 614, 635, 639, 657, 668, 678, 694, 701, 723, 730, 744, 750, 760]}, "dispersion_cm-1": {"(ζ, 0, 0)": {"ζ = 0": [0, 0, 0, 109, 132, 138, 146, 149, 165, 171, 171, 175, 178, 180, 187, 189, 207, 213, 223, 230, 232, 239, 260, 265, 270, 280, 282, 296, 307, 324, 329, 335, 337, 349, 350, 368, 372, 394, 401, 405, 408, 414, 421, 428, 428, 445, 447, 449, 450, 457, 460, 462, 472, 480, 488, 500, 521, 538, 545, 550, 569, 581, 598, 602, 603, 630, 642, 649, 650, 669, 681, 686, 714, 719, 722, 732, 739, 754], "ζ = 1/2*": [98, 104, 123, 126, 129, 145, 150, 152, 154, 164, 167, 174, 184, 186, 199, 201, 208, 223, 235, 239, 252, 253, 264, 267, 268, 275, 283, 283, 313, 322, 328, 329, 341, 354, 354, 361, 368, 376, 382, 393, 404, 408, 409, 425, 425, 431, 434, 445, 455, 457, 457, 466, 468, 476, 483, 486, 514, 544, 547, 566, 589, 597, 604, 606, 611, 611, 627, 644, 656, 660, 681, 693, 712, 714, 729, 738, 746, 755], "ζ = 1": [73, 82, 108, 130, 132, 143, 144, 151, 159, 164, 167, 175, 194, 198, 202, 203, 214, 218, 220, 224, 234, 253, 260, 268, 276, 284, 286, 294, 303, 314, 323, 328, 332, 339, 342, 373, 378, 379, 390, 390, 397, 405, 405, 414, 425, 438, 445, 448, 449, 449, 461, 467, 470, 477, 482, 486, 491, 523, 548, 562, 581, 592, 603, 613, 615, 619, 641, 643, 660, 670, 675, 679, 681, 723, 739, 752, 757, 779]}, "(0, ζ, 0)": {"ζ = 0": [0, 0, 0, 109, 132, 140, 146, 149, 159, 171, 171, 175, 180, 182, 187, 207, 212, 219, 223, 230, 232, 244, 260, 265, 270, 279, 283, 296, 307, 323, 324, 336, 337, 349, 365, 368, 378, 392, 394, 401, 405, 408, 421, 428, 428, 431, 447, 447, 450, 457, 460, 462, 471, 472, 480, 488, 507, 527, 538, 545, 569, 598, 598, 602, 602, 637, 642, 649, 660, 668, 669, 681, 686, 715, 732, 734, 754, 771], "ζ = 1/2*": [46, 52, 100, 122, 133, 141, 142, 144, 147, 168, 168, 175, 185, 191, 198, 203, 215, 219, 221, 227, 234, 248, 262, 262, 279, 282, 290, 293, 298, 322, 327, 330, 332, 345, 350, 371, 379, 384, 391, 392, 403, 409, 417, 418, 426, 441, 441, 447, 448, 461, 462, 464, 467, 477, 480, 485, 498, 523, 544, 556, 575, 595, 600, 607, 608, 629, 645, 645, 659, 671, 672, 681, 681, 719, 736, 743, 756, 775], "ζ = 1": [73, 82, 108, 130, 132, 143, 144, 151, 159, 164, 167, 175, 194, 198, 202, 203, 214, 218, 220, 224, 234, 253, 260, 268, 276, 284, 286, 294, 303, 314, 323, 328, 332, 339, 342, 373, 378, 379, 390, 390, 397, 405, 405, 414, 425, 438, 445, 448, 449, 449, 461, 467, 470, 477, 482, 486, 491, 523, 548, 562, 581, 592, 603, 613, 615, 619, 641, 643, 660, 670, 675, 679, 681, 723, 739, 752, 757, 779]}, "(0, 0, ζ)": {"ζ = 0": [0, 0, 0, 109, 132, 138, 147, 149, 160, 171, 175, 178, 178, 180, 187, 189, 207, 213, 223, 230, 232, 239, 260, 265, 270, 282, 282, 296, 323, 324, 330, 335, 346, 349, 350, 368, 372, 393, 394, 401, 408, 413, 421, 428, 428, 432, 445, 447, 450, 457, 462, 466, 472, 480, 488, 495, 521, 538, 545, 546, 550, 569, 598, 602, 630, 632, 637, 642, 649, 669, 681, 686, 704, 719, 732, 739, 754, 758], "ζ = 1/4*": [37, 42, 70, 99, 113, 143, 149, 154, 160, 161, 165, 174, 178, 181, 184, 190, 203, 211, 223, 225, 228, 235, 257, 258, 282, 289, 298, 304, 319, 322, 328, 337, 337, 356, 359, 362, 382, 394, 395, 399, 411, 414, 417, 424, 425, 426, 430, 439, 452, 458, 463, 465, 479, 480, 492, 496, 523, 538, 539, 548, 553, 567, 600, 601, 627, 633, 635, 643, 654, 667, 679, 683, 707, 721, 726, 746, 752, 764], "ζ = 1/2": [71, 71, 81, 81, 132, 132, 150, 150, 156, 156, 159, 159, 176, 176, 190, 190, 198, 198, 224, 224, 228, 228, 258, 258, 300, 300, 307, 307, 317, 317, 328, 328, 341, 341, 371, 371, 393, 393, 397, 397, 410, 410, 416, 416, 420, 420, 431, 431, 454, 454, 464, 464, 484, 484, 496, 496, 530, 530, 544, 544, 560, 560, 602, 602, 628, 628, 641, 641, 661, 661, 680, 680, 713, 713, 736, 736, 763, 763]}}, "density_of_states": {"bin_width_cm-1": 40, "percent_of_modes": [0, 1, 3, 7, 8, 6, 6, 6, 6, 7, 9, 8, 4, 3, 4, 6, 5, 3, 5, 1]}, "mean_frequency_cm-1": 396, "mean_frequency_by_element_cm-1": {"Ga": 244, "V": 294, "O": 473}, "debye_temperature_of_the_mean_frequency_K": 761, "widest_gap_cm-1": 0, "zero_point_energy_meV_per_atom": 73.7, "vibrational_free_energy_meV_per_atom": {"50 K": 74, "100 K": 73, "200 K": 66, "298 K": 53, "600 K": -22, "1000 K": -177}, "vibrational_entropy_J_per_K_mol_atoms": {"50 K": 0.6, "100 K": 3.1, "200 K": 9.8, "298 K": 16.2, "600 K": 30.8, "1000 K": 42.8}, "isochoric_heat_capacity_J_per_K_mol_atoms": {"50 K": 1.7, "100 K": 6.0, "200 K": 13.7, "298 K": 18.2, "600 K": 22.8, "1000 K": 24.1}, "isochoric_specific_heat_at_298_K_J_per_g_K": 0.563, "mean_on_site_force_constant_N_per_m": {"Ga": 329, "V": 322, "O": 239}, "rms_displacement_along_one_axis_at_298_K_Å": {"Ga": 0.065, "V": 0.065, "O": 0.073}, "rms_displacement_along_one_axis_at_0_K_Å": {"Ga": 0.036, "V": 0.038, "O": 0.053}, "rms_displacement_by_axis_at_298_K_Å": {"Ga": {"a": 0.066, "b": 0.065, "c": 0.063}, "V": {"a": 0.063, "b": 0.068, "c": 0.063}, "O": {"a": 0.072, "b": 0.076, "c": 0.072}}}, "ground_state": {"method": "r²SCAN+U", "program": "dft", "energy_above_hull_meV_per_atom": 27, "magnetic_order": "ferrimagnetic", "kind_of_order_is_decided_in_this_method": false}, "notes_on_the_results": {"notes": ["The zone's boundary is listed only where a wave doubles the cell. The softest mode there has 39% of its kinetic energy on Ga, 37% on V and 24% on O, and moves the atoms mostly along b.", "The spectrum has no gap wider than 6 cm⁻¹.", "Its d or f orbitals are ordered, and how its modes split depends on which of their states the search found.", "The remaining notes are on the crystal's structure and ground state.", "The crystal's relaxation began in space group Cmce with 26 atoms in the primitive cell, and didn't keep that symmetry.", "The magnetic order is undecided, since the lowest states are too close to rank with confidence.", "The gap depends on the order: in r²SCAN+U and on the same k-points, another state, with opposed spins and no net moment, has a gap that is 0.11 eV wider.", "Against the structure on which the magnetic orders were first compared, the lowest one's relaxation shifts atoms by up to 0.07 Å."]}, "run_times": {"this_property": ["r²SCAN+U single point, 189 runs (spin-polarised): from 52 s (26 atoms, 192 k-points) to 8.3 min (52 atoms, 96 k-points) on 16 vCPUs, summing to 10 h.", "PBEsol+U single point, 2 runs (26 atoms, 45 k-points, spin-polarised): 25 to 26 s each on 4 vCPUs (AMD EPYC).", "PBEsol+U single point, 2 runs (26 atoms, spin-polarised): 25 s (160 k-points) and 31 s (192 k-points) on 16 vCPUs (AMD EPYC).", "PBEsol+U search for the lowest filling of the orbitals (26 atoms, 12 k-points, spin-polarised, light settings): 3.0 min on 4 vCPUs (AMD EPYC).", "PBEsol+U relaxation (26 atoms, 60 k-points, spin-polarised, 8 steps): 32 s on 16 vCPUs (AMD EPYC).", "PBEsol+U single point with band energies, 3 runs (26 atoms, 160 k-points, spin-polarised): from 22 s (bands at 15 k-points) to 55 s (bands at 147 k-points) on 16 vCPUs (AMD EPYC), summing to 1.8 min.", "PBEsol+U DFPT permittivity and Born charges with their ground state (26 atoms, 160 k-points, further k-points of its own for the field's response, spin-polarised): 4.5 min on 16 vCPUs (AMD EPYC).", "phonopy, phonon spectrum and thermal properties from given force constants (26 atoms): 12 s on 4 vCPUs (AMD EPYC).", "phonopy, phonon density of states from given force constants (26 atoms): 6 s on 4 vCPUs (AMD EPYC).", "phonopy, phonon dispersion from given force constants (26 atoms): 2 s on 4 vCPUs (AMD EPYC).", "Together these used 168 vCPU-hours."]}}